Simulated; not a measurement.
{"material": "amorphous In₈₄Sn₁₆ oxide", "family": "amorphous oxide semiconductors", "design": {"base": "In", "second": "Sn", "second_percent": 16, "third": null, "third_percent": 0, "fourth": null, "fourth_percent": 0}, "nominal_atomic_percent": {"In": 32.56, "O": 61.24, "Sn": 6.2}, "method": "One cell of this glass, which learned potentials quenched from the melt and DFT then relaxed. One cell's values scatter about the glass's. Springs kept the hot anions from pairing. So fast a quench leaves more disorder than a real glass has, and the composition may really crystallise or unmix. VASP then calculated the cells in r²SCAN+rVV10 at one k-point, without spin. A cell counts as relaxed if no force is over 0.15 eV/Å. A learned potential proposes how the ions follow a strain or a field, and directions in which it slides are pinned. That can leave one cell's modulus a fifth too high. The moduli are Voigt's averages, an upper bound. Neighbours are counted within 1.32 times the cation's usual distance to its three nearest anions, and their means are over the cations. The mean bond length averages each kind of bond's median. The formation energy is from the elements' crystals and molecules, whose runs had their own cutoff and k-meshes, with no correction. The electrons' responses are plain r²SCAN's. ε∞ is from our DFT code, by perturbation theory on a 3×3×3 mesh, with the cells as VASP had relaxed them. The ions' part of κ is VASP's, with Born charges from a finite field at one k-point. The spectrum is VASP's, of independent electrons on a 3×3×3 mesh, with the empty bands raised by HSE06's shift. Tauc's line is fitted where α is 30,000 to 200,000 per cm, and no gap is given where it ends well below the cells' lowest transitions. The index is at 633 nm, from our DFT code's ε∞, with that spectrum's dispersion.", "check_against_measurements": {"summary": "Against measurements on dense films and bulk glasses of oxides and oxynitrides, this method's mean error, and its root-mean-square error in a change, were: density 1% low and 5% (45 cases); Young's modulus 18% low and 21% (29 cases); index 1% high and 3% (34 cases); dielectric constant κ 3% low and 37% (76 cases); Tauc gap 13% low and 23% (31 cases, and 1 with no value). Over amorphous materials of all sorts, they were 1% high and 2% for 50 bond lengths, and 1% high and 13% for 53 coordination numbers. No formation energy or thermal conductivity was compared. Those cases had ε∞ from VASP's finite field at one k-point, so the index and κ with our DFT code's ε∞ haven't been compared with measurements.", "properties": {"density": {"bar": "met", "least_change_taken_as_resolved": "12%"}, "Young's modulus": {"bar": "missed, with an error in a change of 21% (23% among films), against a bar of 11% and 64% for predicting no change", "least_change_taken_as_resolved": "26%"}, "refractive index": {"bar": "missed, with an error in a change of 4.1% among films, against a bar of 3.5% and 19% for predicting no change", "least_change_taken_as_resolved": "7%"}, "dielectric constant κ": {"bar": "missed, with an error in a change of 37% (45% among films), against a bar of 15% and 90% for predicting no change", "least_change_taken_as_resolved": "57%"}, "mean bond length": {"bar": "missed, with an error in a change of 2.7% among films, against a bar of 2% and 22% for predicting no change", "least_change_taken_as_resolved": "4%"}, "mean coordination number": {"bar": "missed, with an error in a change of 13% (15% among films), against a bar of 10% and 69% for predicting no change", "least_change_taken_as_resolved": "17%"}}}, "atoms_in_the_cell": {"In": 32, "O": 60, "Sn": 6}, "density_g_per_cm3": 6.913, "youngs_modulus_gpa": 131.9, "mean_coordination": 5.789, "mean_bond_length_angstrom": 2.158, "formation_energy_ev_per_atom": -1.792, "static_dielectric_constant": 15.044, "refractive_index": 2.209, "bulk_modulus_gpa": 118.852, "shear_modulus_gpa": 50.151, "electronic_dielectric_constant": 4.524, "hse06_gap_between_levels_at_gamma_ev": 1.97, "failures": [], "structure_from_the_learned_potential": {"cubic_cell_side_angstrom": 10.885, "positions_angstrom": {"In": [[1.716, 5.252, 5.056], [2.743, 1.155, 5.997], [9.753, 4.038, 4.816], [8.974, 8.699, 1.335], [4.674, 9.356, 6.493], [7.429, 9.034, 4.094], [1.695, 8.706, 6.422], [2.127, 6.601, 8.716], [5.373, 1.004, 2.713], [7.748, 0.629, 10.442], [4.157, 6.965, 3.876], [7.73, 9.553, 7.594], [5.109, 3.855, 4.841], [2.069, 2.721, 2.646], [6.605, 6.536, 5.926], [2.879, 9.936, 9.349], [3.62, 5.304, 1.367], [5.621, 3.291, 10.759], [0.996, 7.73, 0.928], [7.446, 1.244, 5.356], [0.08, 7.895, 3.854], [0.274, 0.747, 0.806], [5.6, 1.254, 8.063], [10.588, 4.827, 1.613], [2.288, 2.584, 10.218], [9.61, 6.696, 6.753], [10.556, 8.871, 9.219], [2.697, 10.318, 3.112], [7.268, 5.63, 2.22], [8.127, 2.31, 2.424], [7.619, 3.829, 7.769], [10.391, 0.18, 4.409]], "O": [[8.674, 5.052, 0.557], [7.195, 7.754, 2.388], [0.774, 2.884, 0.905], [7.04, 0.101, 3.635], [8.995, 0.01, 6.255], [10.248, 6.936, 2.18], [0.968, 0.749, 2.863], [6.344, 2.601, 3.775], [4.568, 8.685, 10.224], [3.437, 4.813, 3.641], [6.499, 10.579, 9.071], [9.185, 1.972, 4.263], [9.625, 5.155, 8.542], [9.9, 7.432, 10.632], [5.688, 4.942, 1.047], [1.604, 8.718, 2.589], [3.549, 3.19, 0.978], [3.48, 1.472, 3.643], [9.169, 1.396, 0.889], [6.841, 7.367, 10.684], [5.389, 4.978, 6.671], [1.816, 4.367, 8.969], [6.412, 2.535, 6.592], [4.563, 10.065, 2.125], [0.946, 10.144, 8.054], [6.027, 7.947, 7.529], [3.76, 0.283, 7.714], [3.052, 10.085, 5.228], [0.133, 9.286, 5.328], [7.295, 9.883, 0.867], [10.568, 6.161, 4.973], [3.268, 8.413, 7.761], [9.249, 10.628, 8.96], [8.762, 4.29, 2.948], [6.876, 5.488, 8.905], [9.357, 2.556, 7.514], [8.141, 7.987, 5.739], [10.66, 9.677, 0.445], [1.726, 8.211, 9.973], [4.319, 7.269, 1.836], [2.28, 7.289, 4.754], [6.284, 10.631, 6.388], [4.032, 5.769, 9.36], [0.693, 4.08, 3.458], [4.242, 2.852, 9.084], [0.693, 1.169, 5.94], [6.974, 2.491, 9.366], [9.401, 9.459, 3.278], [0.462, 3.983, 6.209], [2.28, 0.522, 10.765], [8.725, 7.826, 8.367], [6.449, 1.8, 1.102], [5.466, 8.227, 4.866], [8.26, 5.054, 6.121], [0.481, 7.395, 7.666], [3.534, 3.051, 6.141], [0.649, 1.967, 8.884], [1.619, 5.719, 0.921], [2.718, 5.714, 6.864], [6.03, 5.662, 4.036]], "Sn": [[5.488, 7.119, 9.23], [10.426, 0.735, 7.589], [3.794, 4.328, 7.748], [5.673, 8.667, 1.066], [8.481, 6.278, 9.866], [0.063, 3.724, 8.11]]}}, "structure_relaxed_by_dft": {"cubic_cell_side_angstrom": 10.87, "positions_angstrom": {"In": [[1.717, 5.242, 5.056], [2.734, 1.152, 5.986], [9.741, 4.032, 4.811], [8.959, 8.688, 1.337], [4.665, 9.336, 6.483], [7.415, 9.037, 4.1], [1.693, 8.69, 6.417], [2.119, 6.588, 8.719], [5.365, 1.017, 2.693], [7.742, 0.633, 10.42], [4.141, 6.955, 3.857], [7.719, 9.532, 7.578], [5.093, 3.842, 4.829], [2.083, 2.738, 2.653], [6.59, 6.527, 5.908], [2.882, 9.921, 9.343], [3.62, 5.304, 1.318], [5.629, 3.298, 10.728], [0.993, 7.714, 0.931], [7.44, 1.25, 5.343], [0.075, 7.88, 3.854], [0.273, 0.748, 0.812], [5.585, 1.251, 8.044], [10.572, 4.813, 1.611], [2.293, 2.577, 10.209], [9.596, 6.69, 6.747], [10.544, 8.86, 9.213], [2.692, 10.302, 3.109], [7.255, 5.629, 2.222], [8.116, 2.319, 2.413], [7.605, 3.82, 7.75], [10.374, 0.179, 4.4]], "O": [[8.657, 5.023, 0.551], [7.18, 7.751, 2.394], [0.779, 2.887, 0.905], [7.029, 0.113, 3.618], [8.978, 0.004, 6.248], [10.225, 6.913, 2.183], [0.974, 0.753, 2.864], [6.338, 2.611, 3.753], [4.566, 8.677, 10.21], [3.416, 4.786, 3.623], [6.493, 10.563, 9.045], [9.177, 1.974, 4.251], [9.617, 5.143, 8.539], [9.896, 7.409, 10.62], [5.686, 4.939, 1.039], [1.607, 8.695, 2.592], [3.56, 3.178, 0.975], [3.486, 1.476, 3.65], [9.162, 1.405, 0.885], [6.84, 7.357, 10.678], [5.386, 4.968, 6.669], [1.812, 4.358, 8.967], [6.388, 2.534, 6.568], [4.556, 10.057, 2.117], [0.952, 10.132, 8.044], [6.017, 7.93, 7.517], [3.747, 0.285, 7.703], [3.042, 10.067, 5.222], [0.124, 9.27, 5.331], [7.286, 9.874, 0.85], [10.553, 6.15, 4.974], [3.269, 8.393, 7.763], [9.24, 10.615, 8.954], [8.746, 4.294, 2.949], [6.857, 5.468, 8.901], [9.344, 2.551, 7.491], [8.131, 7.983, 5.74], [10.645, 9.663, 0.445], [1.73, 8.203, 9.969], [4.311, 7.263, 1.821], [2.279, 7.278, 4.756], [6.272, 10.614, 6.36], [4.027, 5.753, 9.382], [0.683, 4.073, 3.458], [4.238, 2.844, 9.068], [0.687, 1.167, 5.93], [6.974, 2.484, 9.339], [9.388, 9.452, 3.273], [0.467, 3.979, 6.212], [2.279, 0.516, 10.757], [8.708, 7.811, 8.365], [6.444, 1.8, 1.082], [5.453, 8.216, 4.854], [8.246, 5.051, 6.114], [0.478, 7.384, 7.664], [3.509, 3.055, 6.133], [0.65, 1.956, 8.877], [1.617, 5.704, 0.907], [2.718, 5.714, 6.865], [6.008, 5.653, 4.028]], "Sn": [[5.482, 7.109, 9.222], [10.413, 0.731, 7.58], [3.793, 4.322, 7.739], [5.666, 8.664, 1.067], [8.469, 6.261, 9.858], [0.064, 3.712, 8.105]]}}, "run_times": ["r²SCAN response to a field in our DFT code, 3 runs (98 atoms): 27 to 31 s each on one H100."]}